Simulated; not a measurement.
{"material": "amorphous SiO₂/largely crystalline HfO₂ with an oxide layer of 75% Nb and 25% Ca", "family": "dipole layers between amorphous silica and largely crystalline hafnia", "design": {"dopant": "Ca", "codopant": "Nb", "share": 75}, "added_cations_1e14_per_cm2": {"Ca": 1.81, "Nb": 5.44}, "method": "Learned potentials made this structure. NEP89 quenched the two films, and PET-MAD relaxed them, and then, with every mass set to 25 u, melted the middle of the stack at 5000 K, held it at 3200 K for 4.5 ps, cooled it to 1400 K in 9 ps and then to 100 K, and relaxed it. r²SCAN at 500 eV (PAW, Γ point, dipole correction) then relaxed it for up to 12 steps, towards 0.12 eV/Å. Atoms tagged 0 stayed where the potentials put them, and those tagged 2 moved as one body. The undoped stacks' and crystalline oxides' values were calculated beforehand in the DFT code, with the same PAW files. A threshold shift is the vacuum step of a blank, which is the same stack with a layer of HfO₂, less this stack's.", "check_against_measurements": "This method missed its check: for six elements, differences between mean shifts were 0.32 V off, where 0.25 was allowed and predicting no change gives 0.44. That supports a large change's direction, and not its size. The other quantities are unchecked. No measured shift was compared for Ca. No measured shift was compared for Nb.", "limits": "There is no silicon channel, gate metal or fixed charge, and the layer was put at the interface by hand. The potentials have no explicit long-range electrostatics. PET-MAD's energies favour large dipoles more than r²SCAN's do, so it probably exaggerates differences between layers. The slab's free faces can set its gap. The melt's height is fixed by an assumed volume for each oxide, which the added thickness mostly repeats.", "note": "This is one small glass. Its step scatters from glass to glass by 0.6 to 1.2 V, depending on the layer, so only the mean of many is a prediction. A state's shares are as the DFT code divides it among the atoms, and another division would give other shares.", "zero_of_the_shifts": "The blank only adds HfO₂ to HfO₂, which should shift nothing, yet its vacuum step lies 0.26 ± 0.05 V from that of the stack with no layer, for an unknown cause. So the zero of these shifts is unsure by about that much, and those from the blank were mostly more negative than the measured ones.", "threshold_shift_of_all_cells_V": {"mean": -0.289, "standard_error": 0.073, "cells": 126, "mean_from_the_stack_with_no_layer": -0.029}, "r2SCAN": {"vacuum_step_hafnia_less_silica_eV": -1.156, "slab_gap_eV": 3.166, "highest_filled_state_shares": {"O": 0.95, "Si": 0.0, "Hf": 0.04, "Nb": 0.01, "Ca": 0.0}, "lowest_empty_state_shares": {"O": 0.32, "Si": 0.01, "Hf": 0.03, "Nb": 0.64, "Ca": 0.0}, "threshold_shift_V": -0.525, "largest_force_left_eV_per_angstrom": 0.256, "dopants": {"Ca": {"effective_coordination_number": 5.28, "oxygen_bond_angstrom": 2.381, "share_of_its_oxygens_on_Si": 0.4, "share_of_its_oxygens_on_Hf": 0.5}, "Nb": {"effective_coordination_number": 4.62, "oxygen_bond_angstrom": 1.924, "share_of_its_oxygens_on_Si": 0.32, "share_of_its_oxygens_on_Hf": 0.57}}, "Si_O_Si_bridges": 44, "oxygens_on_one_Si": 9, "O_O_bonds": 0}, "structure_from_the_learned_potentials": {"cell_angstrom": [10.5, 10.5, 30.0], "elements": "O O Si O O Si O Si Si O O O Si O O O O O O O O O O Si O O O O O Si Si O Si Si O O O O Si O O O O Si Si O Si Si Si O O Si Si O Si O O O Si O O O Si O Si O O Si O O O Si O O Hf O O O Hf O Hf O O O O O O Hf O O Hf O O O O O Hf O Hf O Hf O Hf O Hf Hf O Hf Hf Hf O Hf O O Hf O O Hf O Hf O Hf O O O O O O O O Hf Hf O Hf O O O O Hf O Hf O O O O O O O O O O Nb O O O O O Ca O Nb Nb O Ca Nb O Nb O O Nb", "tags": "1011100100000111101111000110011001011110001000101000001011010010000110101212212112111221121111211222112222122221212121221122122111121112222112121111111111111111111111111", "positions_angstrom": [[6.611, 6.999, 11.213], [4.267, 9.809, 8.972], [1.796, 2.613, 10.587], [0.769, 0.14, 15.309], [1.365, 10.111, 12.915], [1.011, 0.326, 6.925], [6.202, 9.382, 7.051], [7.806, 10.235, 12.691], [4.406, 6.244, 7.393], [1.91, 1.123, 5.823], [3.037, 5.492, 7.784], [6.726, 3.792, 5.364], [10.164, 8.204, 6.812], [1.006, 6.22, 10.264], [8.074, 9.202, 11.491], [7.197, 4.77, 12.573], [9.906, 4.291, 10.603], [7.624, 4.59, 7.782], [2.292, 9.345, 10.584], [6.966, 0.958, 11.995], [0.353, 1.852, 10.65], [1.853, 3.757, 9.451], [8.337, 10.475, 8.042], [10.288, 6.881, 9.353], [7.386, 8.302, 9.09], [1.713, 3.785, 11.791], [6.816, 9.607, 13.811], [5.408, 3.419, 7.645], [9.9, 5.67, 8.347], [2.167, 8.927, 12.126], [6.469, 6.221, 12.621], [10.489, 1.35, 7.63], [3.357, 1.663, 6.35], [0.644, 5.04, 11.359], [8.288, 2.269, 6.71], [0.154, 5.579, 12.855], [2.511, 6.528, 14.223], [7.306, 6.99, 13.789], [7.783, 7.916, 10.585], [9.252, 4.658, 5.86], [2.946, 2.609, 7.631], [0.332, 9.541, 6.199], [3.632, 8.478, 12.71], [2.288, 4.052, 7.959], [7.985, 3.82, 6.392], [8.599, 2.178, 9.346], [9.495, 2.736, 10.611], [4.647, 9.438, 7.431], [2.823, 10.394, 9.495], [0.233, 6.815, 6.177], [1.908, 10.267, 8.149], [6.268, 4.406, 8.635], [8.918, 1.454, 7.948], [4.84, 5.424, 6.027], [0.852, 6.861, 13.766], [10.433, 8.205, 8.426], [1.291, 7.619, 12.338], [6.309, 3.709, 10.14], [7.622, 9.087, 7.705], [9.158, 7.095, 10.483], [4.16, 0.255, 6.578], [5.475, 5.844, 8.602], [0.167, 9.842, 14.024], [4.175, 7.852, 7.184], [10.364, 5.351, 6.815], [8.543, 8.26, 6.652], [1.026, 4.237, 6.958], [3.905, 7.249, 13.721], [4.756, 7.73, 15.053], [4.233, 2.712, 5.434], [8.651, 2.708, 11.999], [5.255, 3.833, 6.049], [3.318, 2.565, 14.588], [6.574, 0.792, 24.576], [6.435, 2.693, 20.508], [6.578, 4.292, 24.586], [1.323, 0.79, 24.577], [5.017, 2.779, 18.985], [2.619, 9.532, 24.208], [10.278, 5.969, 19.246], [6.492, 5.972, 20.399], [9.345, 2.54, 22.817], [0.036, 8.228, 14.335], [5.666, 10.388, 18.687], [7.762, 2.226, 19.002], [9.016, 7.792, 24.629], [6.623, 6.038, 22.624], [6.291, 5.407, 17.115], [5.321, 4.334, 21.022], [6.619, 9.542, 22.619], [1.373, 6.173, 20.535], [0.098, 4.058, 20.907], [2.873, 0.556, 20.244], [5.395, 7.778, 20.957], [6.624, 2.548, 22.622], [5.691, 2.814, 13.375], [9.146, 4.009, 19.303], [1.371, 6.036, 22.624], [2.621, 2.536, 24.21], [6.575, 7.793, 24.578], [6.466, 9.408, 20.419], [9.861, 7.629, 17.366], [7.871, 9.538, 24.203], [4.091, 9.534, 22.817], [10.457, 0.79, 23.103], [7.872, 2.538, 24.207], [7.51, 5.186, 18.632], [7.872, 6.039, 24.209], [2.62, 6.034, 24.212], [10.456, 7.789, 23.103], [3.765, 7.786, 24.634], [3.945, 1.061, 18.584], [3.769, 4.284, 24.636], [2.517, 2.617, 18.736], [5.206, 7.786, 23.107], [1.039, 2.476, 16.313], [4.094, 6.036, 22.824], [5.304, 2.836, 15.417], [1.323, 7.786, 24.579], [10.46, 4.289, 23.107], [1.975, 5.377, 17.613], [1.563, 9.56, 20.511], [9.016, 0.786, 24.628], [9.343, 9.54, 22.811], [5.071, 5.843, 18.777], [3.764, 0.781, 24.63], [1.374, 2.546, 22.623], [8.114, 9.877, 19.27], [2.595, 4.607, 20.358], [0.386, 0.822, 21.074], [3.627, 4.369, 18.669], [5.21, 4.288, 23.111], [2.269, 0.302, 17.4], [1.39, 2.468, 20.48], [6.72, 1.71, 16.39], [4.096, 2.538, 22.823], [1.37, 9.537, 22.62], [9.019, 4.287, 24.63], [5.205, 0.786, 23.104], [0.028, 7.934, 20.971], [9.441, 8.291, 19.226], [1.327, 4.289, 24.585], [5.764, 0.801, 21.032], [9.344, 6.039, 22.82], [7.202, 6.928, 16.318], [2.419, 7.75, 20.089], [6.826, 4.228, 15.598], [9.248, 10.458, 13.458], [4.239, 1.522, 16.622], [6.956, 9.532, 16.537], [9.552, 4.526, 17.198], [0.181, 5.958, 17.185], [10.47, 2.358, 18.915], [7.855, 4.221, 20.812], [9.21, 0.659, 17.066], [7.752, 7.584, 20.145], [3.674, 10.209, 14.678], [2.292, 4.381, 15.405], [0.354, 5.93, 15.225], [2.728, 0.926, 15.427], [0.498, 1.178, 17.459], [2.839, 1.387, 10.251], [8.6, 5.153, 14.491], [6.549, 8.344, 15.206], [4.429, 4.35, 16.594], [6.747, 2.894, 11.893], [4.879, 6.14, 13.012], [0.363, 9.75, 18.938], [7.424, 0.641, 17.69]]}, "structure_after_r2SCAN": {"cell_angstrom": [10.5, 10.5, 30.0], "elements": "O O Si O O Si O Si Si O O O Si O O O O O O O O O O Si O O O O O Si Si O Si Si O O O O Si O O O O Si Si O Si Si Si O O Si Si O Si O O O Si O O O Si O Si O O Si O O O Si O O Hf O O O Hf O Hf O O O O O O Hf O O Hf O O O O O Hf O Hf O Hf O Hf O Hf Hf O Hf Hf Hf O Hf O O Hf O O Hf O Hf O Hf O O O O O O O O Hf Hf O Hf O O O O Hf O Hf O O O O O O O O O O Nb O O O O O Ca O Nb Nb O Ca Nb O Nb O O Nb", "tags": "1011100100000111101111000110011001011110001000101000001011010010000110101212212112111221121111211222112222122221212121221122122111121112222112121111111111111111111111111", "positions_angstrom": [[6.53, 6.926, 11.103], [4.267, 9.809, 8.972], [1.753, 2.617, 10.588], [0.397, 0.221, 15.246], [1.324, 10.232, 12.976], [1.011, 0.326, 6.925], [6.202, 9.382, 7.051], [7.658, 10.301, 12.578], [4.406, 6.244, 7.393], [1.91, 1.123, 5.823], [3.037, 5.492, 7.784], [6.726, 3.792, 5.364], [10.164, 8.204, 6.812], [1.023, 6.225, 10.227], [7.921, 9.164, 11.483], [6.98, 4.8, 12.597], [9.897, 4.278, 10.579], [7.624, 4.59, 7.782], [2.321, 9.429, 10.632], [6.832, 1.003, 11.861], [0.312, 1.857, 10.719], [1.794, 3.74, 9.427], [8.337, 10.475, 8.042], [10.288, 6.881, 9.353], [7.386, 8.302, 9.09], [1.719, 3.81, 11.767], [6.699, 9.766, 13.771], [5.408, 3.419, 7.645], [9.9, 5.67, 8.347], [2.11, 9.037, 12.164], [6.253, 6.255, 12.546], [10.489, 1.35, 7.63], [3.357, 1.663, 6.35], [0.643, 5.035, 11.301], [8.288, 2.269, 6.71], [0.145, 5.622, 12.745], [2.261, 6.602, 14.172], [7.003, 7.128, 13.678], [7.733, 7.867, 10.574], [9.252, 4.658, 5.86], [2.946, 2.609, 7.631], [0.332, 9.541, 6.199], [3.518, 8.576, 12.867], [2.288, 4.052, 7.959], [7.985, 3.82, 6.392], [8.599, 2.178, 9.346], [9.437, 2.737, 10.649], [4.647, 9.438, 7.431], [2.83, 10.424, 9.491], [0.233, 6.815, 6.177], [1.908, 10.267, 8.149], [6.268, 4.406, 8.635], [8.918, 1.454, 7.948], [4.84, 5.424, 6.027], [0.637, 6.976, 13.628], [10.433, 8.205, 8.426], [1.176, 7.76, 12.246], [6.256, 3.722, 10.12], [7.622, 9.087, 7.705], [9.145, 7.095, 10.481], [4.16, 0.255, 6.578], [5.475, 5.844, 8.602], [-0.044, 9.958, 13.891], [4.175, 7.852, 7.184], [10.364, 5.351, 6.815], [8.543, 8.26, 6.652], [1.026, 4.237, 6.958], [3.708, 7.227, 13.744], [4.569, 7.51, 15.145], [4.233, 2.712, 5.434], [8.536, 2.761, 11.99], [5.255, 3.833, 6.049], [2.872, 2.51, 14.297], [5.68, 1.232, 24.166], [5.719, 3.137, 20.138], [5.683, 4.731, 24.176], [0.428, 1.23, 24.167], [4.397, 3.164, 18.624], [1.724, 9.972, 23.798], [9.375, 6.44, 18.899], [5.715, 6.402, 19.957], [8.45, 2.98, 22.407], [-0.216, 8.352, 14.117], [5.018, 10.689, 18.301], [7.096, 2.598, 18.688], [8.121, 8.232, 24.219], [5.728, 6.478, 22.215], [5.391, 5.878, 16.684], [4.44, 4.759, 20.522], [5.725, 9.981, 22.209], [0.579, 6.54, 20.117], [-0.748, 4.488, 20.49], [2.038, 1.01, 20.029], [4.616, 8.205, 20.565], [5.729, 2.988, 22.213], [5.384, 2.835, 13.207], [8.36, 4.413, 18.876], [0.476, 6.476, 22.215], [1.727, 2.975, 23.8], [5.68, 8.233, 24.168], [5.714, 9.799, 20.031], [9.471, 8.091, 16.986], [6.976, 9.978, 23.793], [3.196, 9.974, 22.407], [9.562, 1.229, 22.693], [6.977, 2.978, 23.797], [6.617, 5.443, 18.208], [6.977, 6.478, 23.8], [1.725, 6.473, 23.802], [9.562, 8.228, 22.694], [2.87, 8.226, 24.225], [3.332, 1.427, 18.486], [2.875, 4.724, 24.227], [1.874, 3.016, 18.474], [4.311, 8.226, 22.697], [0.477, 2.705, 15.973], [3.199, 6.476, 22.414], [4.717, 3.055, 15.217], [0.428, 8.225, 24.17], [9.565, 4.729, 22.697], [1.306, 5.896, 17.741], [0.743, 9.997, 20.158], [8.121, 1.226, 24.218], [8.448, 9.98, 22.401], [4.287, 6.357, 18.393], [2.869, 1.22, 24.22], [0.479, 2.985, 22.213], [7.472, 10.358, 19.101], [1.78, 4.927, 20.197], [-0.487, 1.256, 20.676], [3.016, 4.74, 18.627], [4.316, 4.728, 22.701], [1.743, 0.593, 17.294], [0.6, 2.889, 20.119], [6.121, 1.888, 16.057], [3.201, 2.978, 22.413], [0.475, 9.976, 22.211], [8.124, 4.727, 24.22], [4.31, 1.226, 22.695], [-0.845, 8.382, 20.553], [8.692, 8.683, 18.796], [0.432, 4.728, 24.175], [4.825, 1.253, 20.554], [8.449, 6.478, 22.411], [6.983, 7.099, 16.157], [1.6, 8.168, 19.845], [6.09, 4.554, 15.391], [9.129, 10.62, 13.224], [3.634, 1.868, 16.513], [6.65, 9.665, 16.51], [8.938, 4.917, 16.872], [-0.357, 6.37, 16.962], [9.792, 2.774, 18.484], [7.051, 4.703, 20.44], [8.619, 1.033, 16.735], [6.898, 8.0, 19.536], [3.5, 10.143, 15.009], [1.705, 4.379, 15.083], [-0.002, 6.129, 15.062], [2.376, 0.92, 15.316], [-0.059, 1.476, 17.186], [2.823, 1.424, 10.225], [8.11, 5.291, 14.679], [6.304, 8.51, 15.134], [3.678, 4.625, 16.345], [6.612, 2.941, 11.874], [4.639, 6.188, 12.886], [-0.381, 10.175, 18.532], [6.892, 0.979, 17.452]]}, "run_times": ["melt and quench of 2 cells with the learned potential PET-MAD, 64 runs (169 atoms): 3,051 to 6,367 s each on 4 vCPUs (AMD EPYC).", "r²SCAN relaxation, 128 runs (169 atoms): 98 to 828 s each on 16 vCPUs (AMD EPYC, Intel Xeon).", "HSE06 single point, 3 runs (169 atoms): 492 to 898 s each on 16 vCPUs (AMD EPYC, Intel Xeon)."]}